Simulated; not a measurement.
{"formula": "Gd3Al5O12", "space_group": "Ia-3d", "property": "altermagnetism and spin splitting", "method": {"name": "r²SCAN", "program": "dft", "known_error": "Its classing of a given order agreed with a second analysis for all 137 antiferromagnets in our tests, so it is as sure as the calculated order and structure."}, "notes": ["These values belong to the calculated collinear order, which may well not be the real one, and another order would have others.", "The remaining notes are on the crystal's structure and ground state.", "The gap in r²SCAN is typically 20 to 30% too narrow, by our tests.", "r²SCAN can choose the wrong magnetic order, or give one to a crystal that really has none."], "caution": "Some of these results are doubtful; see the notes after them.", "values": {"is_altermagnet": false, "largest_spin_moment_within_a_sphere_μB": 6.87, "best_other_order_less_best_altermagnet_meV_per_magnetic_atom": 0.0}, "structure": {"cell": {"a": 12.106}, "sites": [["Gd", "24c", 0.125, 0, 0.25], ["Al", "16a", 0, 0, 0], ["Al", "24d", 0.375, 0, 0.25], ["O", "96h", 0.0317, 0.049, 0.6483]], "relaxed_in": "r²SCAN", "starting_structure": "a calculated one from the Materials Project"}, "ground_state": {"method": "r²SCAN", "program": "dft", "energy_above_hull_meV_per_atom": 0, "magnetic_order": "antiferromagnetic", "kind_of_order_is_decided_in_this_method": false}, "notes_on_the_results": {"notes": ["In the calculated order, spins are opposed in 2/3 of the Gd–Gd pairs at 3.71 Å. The real crystal's pattern can be another.", "It isn't an altermagnet, since an inversion takes one spin's atoms to the other's, which makes the two spins' bands the same at every k-point. Of the orders that were searched, the best altermagnet lies within 0.5 meV per Gd of it, which is too close to rank. That compares the best order of each sort on the structure and k-points of the search's rougher runs, and so leaves out what each gains by relaxing.", "The remaining notes are on the crystal's structure and ground state.", "The magnetic order is undecided, since the lowest states are too close to rank with confidence.", "The gap depends on the order: in r²SCAN and on the same k-points, another state, with a net moment of 7.0 μB per formula unit, has a gap that is 0.13 eV narrower."]}}